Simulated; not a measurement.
{"formula": "ZnCr2PaO8", "space_group": "F222", "property": "electric field gradients and quadrupole couplings", "method": {"name": "r²SCAN+U (U = 1 eV on Cr)", "program": "dft", "known_error": "In our tests on 74 crystals, none a known magnet or with a U, 83 quadrupole couplings lay typically 10% from the measured ones, but small ones can be far off, and in four salts with nearly degenerate d orbitals Fe's Mössbauer splittings were mostly 1.6 to 3 times too large."}, "notes": ["The gradients are for atoms at rest. Vzz is the tensor's principal value of largest size. A coupling is the size of eQVzz/h, for the isotope's tabulated quadrupole moment Q (Stone, IAEA, INDC(NDS)-0833, 2021). A site's number counts its element's sites in the structure's order.", "Spin–orbit coupling is left out, which can move the gradients at and beside Pa. In our tests it moved some heavy elements' by next to nothing, and Bi's in Bi₂Se₃ by over half.", "The gradients are those of the magnetic state, whose order, uneven filling of the orbitals or slight distortion can give a site a gradient or an asymmetry that the structure's symmetry forbids. Where it makes a site's atoms differ, the largest is given. An NQR line leaves out the hyperfine field of that order, which would split it.", "The remaining notes are on the crystal's structure and ground state.", "Few compounds of Pa have been made, so a missing competing phase is likelier than usual.", "r²SCAN+U can choose the wrong magnetic order, or give one to a crystal that really has none.", "With a U, an order of the d orbitals can distort a crystal far more than it really does."], "caution": "Some of these results are doubtful; see the notes after them.", "values": {"sites": {"Zn": {"Vzz_1e21_V_per_m2": 2.69, "asymmetry": 0.13, "Vzz_axis": "along a", "isotope": "67Zn", "quadrupole_coupling_size_MHz": 7.94, "highest_NQR_line_MHz": 2.37}, "Cr1": {"Vzz_1e21_V_per_m2": -5.51, "asymmetry": 0.24, "isotope": "53Cr", "quadrupole_coupling_size_MHz": 20.0, "highest_NQR_line_MHz": 10.1}, "Cr2": {"Vzz_1e21_V_per_m2": 9.99, "asymmetry": 0.76, "isotope": "53Cr", "quadrupole_coupling_size_MHz": 36.2, "highest_NQR_line_MHz": 19.8}, "Pa": {"Vzz_1e21_V_per_m2": null}, "O1": {"Vzz_1e21_V_per_m2": 4.58, "asymmetry": 0.89, "isotope": "17O", "quadrupole_coupling_size_MHz": 2.84, "highest_NQR_line_MHz": 0.764}, "O2": {"Vzz_1e21_V_per_m2": 4.58, "asymmetry": 0.35, "isotope": "17O", "quadrupole_coupling_size_MHz": 2.84, "highest_NQR_line_MHz": 0.832}}}, "structure": {"cell": {"a": 6.387, "b": 9.67, "c": 9.682}, "sites": [["Zn", "4a", 0, 0, 0], ["Cr", "4b", 0, 0, 0.5], ["Cr", "4d", 0.25, 0.25, 0.75], ["Pa", "4c", 0.25, 0.25, 0.25], ["O", "16k", 0.077, 0.1512, 0.8413], ["O", "16k", 0.1771, 0.0986, 0.4046]], "relaxed_in": "r²SCAN+U (U = 1 eV on Cr)", "starting_structure": "a calculated one from the Alexandria database"}, "ground_state": {"method": "r²SCAN+U", "program": "dft", "energy_above_hull_meV_per_atom": 181, "magnetic_order": "ferromagnetic"}, "notes_on_the_results": {"notes": ["In 10²¹ V/m², Vzz comes out as +49.4 (asymmetry 0.07) at Pa. That isn't given as a value, since the f shell may be partly filled, and this calculation can't be relied on for which of its orbitals are filled.", "Where the asymmetry is near 1, Vzz's sign and axis say little.", "The remaining notes are on the crystal's structure and ground state.", "The crystal's relaxation began in space group I-4m2 with 12 atoms in the primitive cell, and didn't keep that symmetry.", "The electrons with a U may settle in several states, and this is the lowest that a search found in this cell.", "In our tests on oxides of tetravalent or pentavalent Cr, so narrow a gap in r²SCAN with a U was typically a quarter of HSE06's. So it may be several times too narrow, though the only one that we could set against measurement was too wide."]}, "run_times": {"this_property": ["r²SCAN+U single point with electric field gradients (12 atoms, 256 k-points, spin-polarised): 2.6 min on 4 vCPUs (Intel Xeon)."]}}